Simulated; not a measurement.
{"formula": "LaFeNiP2", "space_group": "I-4m2", "property": "Bader charges", "method": {"name": "r²SCAN, with Bader's analysis of the density", "program": "our DFT code", "known_error": "In our tests on over 100 crystals, our DFT code's and VASP's mean charges of an element differed by 0.01 e in the median, and by about 0.3 e at most, in perchlorates, where our DFT code's match a calculation with all the electrons."}, "notes": ["A Bader charge is not an oxidation state: in a salt it's usually smaller, and in an alloy it also counts how the atoms share the space.", "Our own script averages the atoms' charges, and gives any maximum of the density on a bond between two like atoms of a non-metal or metalloid to those atoms.", "Electrons between the atoms, as in an electride, count as an atom's unless the density has a maximum there.", "The remaining notes are on the crystal's structure and ground state.", "r²SCAN can give a metal moments that are too large, or that the real one lacks, and can choose the wrong order."], "values": {"mean_charges_e": {"La": 1.56, "Fe": 0.45, "Ni": 0.01, "P": -1.01}, "mean_basin_volumes_Å3": {"La": 21.1, "Fe": 11.2, "Ni": 11.8, "P": 19.2}}, "structure": {"cell": {"a": 3.853, "c": 11.108}, "sites": [["La", "2a", 0, 0, 0], ["Fe", "2c", 0, 0.5, 0.25], ["Ni", "2d", 0, 0.5, 0.75], ["P", "4e", 0, 0, 0.3546]], "relaxed_in": "r²SCAN", "starting_structure": "a calculated one from the Alexandria database"}, "ground_state": {"method": "r²SCAN", "program": "our DFT code", "energy_above_hull_meV_per_atom": 0, "magnetic_order": "antiferromagnetic"}, "run_times": {"this_property": ["Our DFT code, r²SCAN single point with Bader charges (10 atoms, 640 k-points, spin-polarised): 22 s on 16 vCPUs (AMD EPYC)."]}}